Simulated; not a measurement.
{"formula": "SrHgI2", "space_group": "R-3m", "property": "orbital make-up of the electronic states", "method": {"name": "r²SCAN+rVV10, with Löwdin's projections of the states", "program": "our DFT code", "known_error": "In our tests on 61 crystals, our DFT code and VASP agreed within 0.05 eV on a centre and 1 point on a share nine times in ten, but another choice of orbitals often changes a share by 10 to 60% of itself, and typically moves a centre by 0.1 eV, or by 0.3 for an early metal's d and 0.7 for a metal's p."}, "notes": ["Our DFT code projects the states on free atoms' orbitals, made orthogonal by Löwdin's method, and our own script averages over energy, so counts and shares are approximate.", "A shell's centre is the mean energy of the middle 80% of its filled states, over all its element's atoms, and its marks are the means around their 10% and 90% points. Its count includes its share of the bonds, so a formally empty shell has one too.", "Energies are from the valence-band top, and states are counted down to −17 eV. A shell may have gaps between its marks, so its centre is a mean and needn't be a level. Weight in a distant band can pull a mark far out, and the centre too.", "The shares of the highest filled and the lowest empty state are means over any states that are degenerate with them. Those within 0.3 eV can differ, since a flatter band nearby can outweigh that state.", "The empty d shell of Sr is projected on for the shares, and not for the counts.", "The d shell of Sr is wide enough to take in part of the neighbours' states, so its weight in the filled states can be too high.", "These states are calculated without spin–orbit coupling, which would split Hg 5d and I 5p.", "The remaining notes are on the crystal's structure and ground state.", "The gap of a halide in r²SCAN+rVV10 is typically 25 to 35% too narrow, by our tests."], "caution": "Some of these results are doubtful; see the notes after them.", "values": {"filled_shells": {"Hg 5d": {"electrons_per_atom": 10.0, "centre_eV": -4.12, "lower_mark_eV": -4.2, "upper_mark_eV": -4.1}, "I 5p": {"electrons_per_atom": 5.7, "centre_eV": -1.95, "lower_mark_eV": -2.7, "upper_mark_eV": -1.3}}, "shares_within_0.3_eV_of_the_valence_band_top_percent": {"I 5p": 23, "Sr 4d": 3, "the rest": 75}, "shares_within_0.3_eV_of_the_conduction_band_bottom_percent": {"Sr 4d": 80, "I 5p": 7, "the rest": 13}, "shares_of_the_highest_filled_state_percent": {"I 5p": 51, "the rest": 49}, "shares_of_the_lowest_empty_state_percent": {"Sr 4d": 84, "I 5p": 6, "the rest": 10}}, "structure": {"cell": {"a": 4.688, "c": 28.266}, "sites": [["Sr", "3a", 0, 0, 0], ["Hg", "3b", 0, 0, 0.5], ["I", "6c", 0, 0, 0.2682]], "relaxed_in": "r²SCAN+rVV10", "starting_structure": "a calculated one from the Alexandria database"}, "ground_state": {"method": "r²SCAN+rVV10", "program": "our DFT code", "energy_above_hull_meV_per_atom": 122, "magnetic_order": "none"}, "notes_on_the_results": {"notes": ["The rest of the states lies in shells that aren't named, such as most elements' outer s, or in no orbital, as between the atoms. At the valence-band top it is so large that the named shells are a poor description. Most metals' empty p shells aren't projected on, so their neighbours' counts and shares take in part of that weight.", "The remaining notes are on the crystal's structure and ground state.", "The crystal's strongest bonds, judged by their lengths, formed layers before its relaxation, and now form a three-dimensional network."]}, "run_times": {"this_property": ["Our DFT code, r²SCAN+rVV10 single point with density of states, 2 runs (4 atoms, 6×6×6 k-mesh, 14×14×14 k-mesh for the density of states): 22 to 24 s each on 16 vCPUs (Intel Xeon).", "Of these, the runs added for the analysis of the shells (methods run: r²SCAN+rVV10) used 6.4 vCPU-minutes.", "Of these, the runs added for the analysis of the band edges (methods run: r²SCAN+rVV10) used 5.9 vCPU-minutes.", "A calculation may also rest on runs that weren't added for it."]}}